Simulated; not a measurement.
{"material": "amorphous Zr₆₈Nb₂₂B₁₀", "nominal_atomic_percent": {"B": 10.0, "Nb": 22.0, "Zr": 68.0}, "how_its_cells_were_made": "The learned potential PET-MAD-S 1.6 cooled 6 melts of about 100 atoms (starting temperature 3800 to 4500 K) at 100 to 120 K/ps, with its pressure corrected to DFT's, to 45% of their starting temperature, and then to 300 K in a few ps. VASP, in r²SCAN at one k-point, without spin, then relaxed each glass's atoms and volume at 0 K. So fast a quench leaves more disorder than a real glass has, and the composition may really crystallise or unmix.", "cells": 6, "density": {"method": "The volume that VASP's r²SCAN gave after the learned potential's quench.", "known_error": "Against 31 measured amorphous metals it was 3% high on average, and its root-mean-square error in a change was 9%.", "g_per_cm3": 6.78}, "resistivity": {"method": "Calculated by the Kubo–Greenwood formula, in r²SCAN without spin, by our plane-wave PAW DFT code, at 500 eV on a shifted 3×3×3 mesh. The formula's delta function is broadened to a half-width of 0.1 eV at 1/e of its height. The cells' conductivities are averaged over the axes and then over the cells. The structure is VASP's relaxed one, with no thermal motion, so the temperature enters only by the Fermi function. Spin–orbit coupling, localisation beyond the cell, and a real sample's impurities, voids and surfaces are left out.", "known_error": "It narrowly missed our bar on 93 measured amorphous metals with under 40% of Mn, Fe and Co. It was about 10% low on average, and the root-mean-square error of the logarithm was 26% (32% among films), against 53% for one constant. By a split made afterwards, the 71 that are based on transition metals give 21% against 28%, with 83% of clearly different pairs in the right order, where our bar is 85%. All ten that measure over 300 µΩ cm came out at 0.4 to 0.7 of that. Only one of the 93 held nitrogen, and none was a boride or phosphide of an early transition metal.", "numerical_tests": "In tests on other cells, a 4×4×4 mesh moved seven resistivities by −2 to +7%. In PBEsol, 200 atoms moved three glasses' by about 1%, and raised a better conductor's by 19%. Our own sum on VASP's matrix elements agreed within 3% in three cells, in r²SCAN and PBEsol.", "cautions": ["Some of these results are doubtful; see the notes after them."], "at_300_k_microohm_cm": 148.0, "its_standard_error_over_the_cells": 2.0, "by_cell_microohm_cm": {"1": 147.0, "2": 153.0, "3": 153.0, "4": 145.0, "5": 140.0, "6": 151.0}, "at_other_broadenings_microohm_cm": {"0.05 eV": 151.0, "0.2 eV": 144.0, "0.4 eV": 138.0}, "notes_on_the_results": {"cautions": ["In cell 2, the program found no broadening at which the conductivity is level at 300 K.", "Among the checked alloys that were calculated at 100 to 200 µΩ cm, one constant did as well as this method (22%), so a small difference from another such alloy may not be real."]}}, "thermal_conductivity": {"method": "The electrons' part is from the same Kubo–Greenwood sums, in r²SCAN without spin, by our plane-wave PAW DFT code. The vibrations' part is by the harmonic theory of Allen and Feldman, in r²SCAN without spin, by our plane-wave PAW DFT code. That relaxed the atoms of cells 1 and 2 again, and found the force constants by perturbation theory, at 500 eV and Γ with the levels smeared by 0.2 eV. They were interpolated to 4×4×4 wavevectors, and the theory's delta function was given a standard deviation of 0.48 meV. The structure is frozen at every temperature. Anharmonicity and the long free paths of sound waves are left out.", "known_error": "It failed our check on 17 totals from laboratories, with a root-mean-square error of the logarithm of 44%, against 42% for a guess from one resistivity for all. Without one paper's three Fe–Sn films, whose values are indirect, those are 27 and 39%. By a split made afterwards, the seven non-magnetic ones, all bulk glasses of Zr or Pd, give 9 and 15%, but are too few to judge by. The electrons' part has the resistivity's error. In five non-magnetic glasses the vibrations' part was 0.4 to 0.8 of what the measured total leaves after the Wiedemann–Franz law. Only room temperature was compared.", "cautions": ["Some of these results are doubtful; see the notes after them."], "total_at_300_k_w_per_m_k": 5.57, "electrons_part_at_300_k_w_per_m_k": 4.95, "their_lorenz_number_v2_per_k2": 2.44e-08, "vibrations_part_at_300_k_w_per_m_k": 0.62, "total_by_temperature_w_per_m_k": {"100 K": 2.16, "150 K": 3.04, "200 K": 3.89, "250 K": 4.73, "300 K": 5.57, "400 K": 7.27, "500 K": 9.0, "600 K": 10.8}, "notes_on_the_results": {"cautions": ["In cell 1, some interpolated modes away from Γ are imaginary, and are left out."]}}, "thermopower": {"method": "The same Kubo–Greenwood sums, in r²SCAN without spin, by our plane-wave PAW DFT code.", "known_error": "It isn't converged in the mesh or the broadening, and halving or doubling that flipped its sign in about a third of 270 alloys. In three papers' nine glasses, eight of them based on Ca or Ga, its sign was right, and its root-mean-square error was 4 µV/K, against 6 for guessing zero. It didn't follow their changes with composition.", "at_300_k_microvolt_per_k": 2.4, "its_standard_error_over_the_cells": 0.7, "at_other_broadenings_microvolt_per_k": {"0.05 eV": 4.7, "0.2 eV": 1.5}}, "density_of_states": {"method": "Our sums over the same levels, in r²SCAN without spin, by our plane-wave PAW DFT code, each broadened by exp(−x²/s²) with s = 0.15 eV, and counting both spins.", "known_error": "It wasn't checked against measurements. A measured Sommerfeld coefficient is larger than the bare one, by the electrons' coupling to vibrations and spins.", "at_the_fermi_level_per_ev_and_atom": 0.99, "bare_sommerfeld_coefficient_mj_per_k2_and_mole_of_atoms": 2.3, "by_depth_below_the_fermi_level_per_ev_and_atom": {"0.5 eV": 1.2, "1 eV": 1.27, "1.5 eV": 1.2, "2 eV": 1.0, "2.5 eV": 0.93, "3 eV": 0.8, "3.5 eV": 0.48, "4 eV": 0.25, "4.5 eV": 0.14, "5 eV": 0.06, "5.5 eV": 0.02, "6 eV": 0.03, "6.5 eV": 0.0, "7 eV": 0.22, "7.5 eV": 0.11, "8 eV": 0.0}}, "thermodynamics": {"method": "Our harmonic sums over the modes of cells 1 and 2, in r²SCAN without spin, by our plane-wave PAW DFT code, at constant volume and with no part for electrons or spins.", "known_error": "They weren't checked against measurements. They leave out anharmonicity, expansion, the glass transition and the configurational entropy.", "heat_capacity_j_per_g_k": {"100 K": 0.198, "150 K": 0.239, "200 K": 0.26, "250 K": 0.272, "300 K": 0.279, "400 K": 0.287, "500 K": 0.291, "600 K": 0.293}, "vibrational_entropy_at_300_k_j_per_k_and_mole_of_atoms": 35.8, "zero_point_energy_mev_per_atom": 30.8}, "run_times": ["r²SCAN ground state and Kubo–Greenwood sums in our DFT code, 6 runs (100 atoms): 335 to 408 s each on 16 vCPUs (AMD EPYC).", "r²SCAN relaxation, perturbation theory and Allen–Feldman sums in our DFT code, 2 runs (100 atoms): 3,045 to 3,335 s each on 16 vCPUs (AMD EPYC)."]}